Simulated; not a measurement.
{"formula": "NaPb", "space_group": "I4_1/acd", "property": "electric field gradients and quadrupole couplings", "method": {"name": "r²SCAN", "program": "our DFT code", "known_error": "In our tests on 74 crystals, 83 quadrupole couplings of various elements lay typically 10% from the measured ones, and within 25% four times in five, though small ones can be far off."}, "notes": ["The gradients are for atoms at rest. Vzz is the tensor's principal value of largest size. A coupling is the size of eQVzz/h, for the isotope's tabulated quadrupole moment Q (Stone, IAEA, INDC(NDS)-0833, 2021). A site's number counts its element's sites in the structure's order.", "Spin–orbit coupling is left out, which can move the gradients at and beside Pb. In our tests it moved some heavy elements' by next to nothing, and Bi's in Bi₂Se₃ by over half.", "We haven't compared a gradient at Pb with measurement, so the known error doesn't cover it.", "The remaining notes are on the crystal's structure and ground state.", "Without spin–orbit coupling, the gap in r²SCAN of a compound of Pb, Bi or Po can be far wider than the real one, as it is in PbTe and Bi₂Te₃."], "caution": "Some of these results are doubtful; see the notes after them.", "structure": {"origin_choice": 2, "cell": {"a": 10.589, "c": 17.844}, "sites": [["Na", "16e", 0.117, 0, 0.25], ["Na", "16f", 0.1283, 0.3783, 0.125], ["Pb", "32g", 0.0697, 0.1193, 0.4381]], "relaxed_in": "r²SCAN", "starting_structure": "a measured one from the Crystallography Open Database"}, "values": {"sites": {"Na1": {"Vzz_1e21_V_per_m2": -0.64, "asymmetry": 0.79, "Vzz_axis": "at 50° to its shortest bond (to Pb)", "isotope": "23Na", "quadrupole_coupling_size_MHz": 1.6, "highest_NQR_line_MHz": 0.879}, "Na2": {"Vzz_1e21_V_per_m2": 0.76, "asymmetry": 0.93, "Vzz_axis": "at right angles to c", "isotope": "23Na", "quadrupole_coupling_size_MHz": 1.9, "highest_NQR_line_MHz": 1.08}, "Pb": {"Vzz_1e21_V_per_m2": 17.8, "asymmetry": 0.81}}}, "ground_state": {"method": "r²SCAN", "program": "our DFT code", "energy_above_hull_meV_per_atom": 0, "magnetic_order": "none"}, "notes_on_the_results": {"notes": ["Where the asymmetry is near 1, Vzz's sign and axis say little.", "The remaining notes are on the crystal's structure and ground state.", "Only estimates put some other structures of this formula higher, so one may still be lower. They rest partly on stored DFT results in ABINIT's r²SCAN and our DFT code's r²SCAN, shifted by a fit to the scale of our DFT code's r²SCAN, and partly on a structure that a learned potential relaxed, and DFT didn't.", "The ground state's band edges weren't searched for again with spin–orbit coupling, so its gap with that may be too wide."]}, "run_times": {"this_property": ["Our DFT code, r²SCAN single point with electric field gradients (32 atoms, 75 k-points): 14 s on 16 vCPUs (AMD EPYC)."]}}